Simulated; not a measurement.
{"formula": "Ag4TeS5", "space_group": "I4/m", "property": "band gap", "method": {"name": "HSE06, without phonons or spin–orbit coupling, but for the values that name the coupling", "program": "dft", "known_error": "In our tests HSE06 closed several narrow gaps, of up to 0.3 eV, and an optical one of 0.75 eV. A zero can also be false where the real crystal has a lower symmetry."}, "notes": ["The calculation keeps the crystal's symmetry, so it could miss a gap that needs orbitals or charges to order, or atoms to pair."], "values": {"band_gap_eV": 0.0, "band_gap_with_spin_orbit_eV": 0.0}, "structure": {"cell": {"a": 8.588, "c": 5.276}, "sites": [["Ag", "8h", 0.2035, 0.3986, 0], ["Te", "2a", 0, 0, 0], ["S", "2b", 0, 0, 0.5], ["S", "8h", 0.0832, 0.7061, 0]], "relaxed_in": "r²SCAN", "starting_structure": "a calculated one from the Alexandria database"}, "ground_state": {"method": "r²SCAN", "program": "dft", "energy_above_hull_meV_per_atom": 56, "band_gap_eV": 0.0, "band_gap_with_spin_orbit_eV": 0.0, "magnetic_order": "none"}, "notes_on_the_results": {"notes": ["When HSE06 is made self-consistent with spin–orbit coupling, there is still no gap."]}, "run_times": {"this_property": ["HSE06 single point with band energies (10 atoms, 5×5×5 k-mesh, bands at 11 k-points): 3.7 min on 16 vCPUs (AMD EPYC).", "HSE06 single point (10 atoms, 5×5×5 k-mesh): 44 s on 16 vCPUs (AMD EPYC).", "r²SCAN+SOC single point with band energies (10 atoms, 160 k-points, with a search for the band edges over many further k-points): 23 s on 16 vCPUs (AMD EPYC).", "HSE06+SOC single point with band energies (10 atoms, 5×5×5 k-mesh, bands at 3 k-points): 5.3 min on 32 vCPUs (AMD EPYC).", "Together these used 4.1 vCPU-hours."]}}